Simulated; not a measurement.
{"formula": "RbNpTeSe", "space_group": "R3m", "property": "Mössbauer parameters", "of": {"nucleus": "237Np"}, "method": {"name": "r²SCAN+rVV10", "program": "dft", "known_error": "In our tests its isomer shifts missed 6 measured ones by 6 mm/s on average, of a range of 92."}, "notes": ["The parameters are for atoms at rest. They are calculated with harder PAW data than usual. Velocities are for the γ ray of 59.54 keV. The coupling is eQVzz, for the ground level's tabulated quadrupole moment Q of +3886 mb (Stone, IAEA, INDC(NDS)-0833, 2021).", "The isomer shift is against NpAl₂, from the density at the nucleus by a straight line that is fitted to the measured shifts of 6 sites. So few sites, of which only one is in a metal, make the known error itself unsure. The one of Np(VI) was missed by 16 mm/s when it was left out of the fit. We haven't compared this nucleus's calculated couplings with measured ones.", "Spin–orbit coupling is left out, which can move the gradients at and beside Np and Te. In our tests it moved some heavy elements' by next to nothing, and Bi's in Bi₂Se₃ by over half.", "The gradients are those of the magnetic state, whose order, uneven filling of the orbitals or slight distortion can give a site a gradient or an asymmetry that the structure's symmetry forbids.", "The remaining notes are on the crystal's structure and ground state.", "A partly filled 5f shell has several states in r²SCAN, and a calculation can end in one that is up to 0.1 eV per atom above the lowest, with another gap and another ranking of the magnetic orders.", "The ground state's moments on neptunium are the spins alone, without the orbital moments that spin–orbit coupling brings. The real moments on neptunium, and their order, may be quite different, or they may vanish.", "r²SCAN puts the filled 5f levels of neptunium too high and the empty ones too low, so the real gap may be much wider than r²SCAN's.", "With spin–orbit coupling a gap in r²SCAN+rVV10 is usually too narrow, so it needn't be nearer the real one than the gap without.", "r²SCAN+rVV10 can choose the wrong magnetic order, or give one to a crystal that really has none."], "caution": "The crystal's structure or ground state is in some doubt; see the notes after the results.", "structure": {"cell": {"a": 4.443, "c": 24.89}, "sites": [["Rb", "3a", 0, 0, 0], ["Np", "3a", 0, 0, 0.1782], ["Te", "3a", 0, 0, 0.7706], ["Se", "3a", 0, 0, 0.5726]], "relaxed_in": "r²SCAN+rVV10", "starting_structure": "a calculated one from the Alexandria database"}, "values": {"sites": {"Np": {"isomer_shift_mm_per_s": 24, "quadrupole_coupling_mm_per_s": null}}}, "ground_state": {"method": "r²SCAN+rVV10", "program": "dft", "energy_above_hull_meV_per_atom": 28, "magnetic_order": "antiferromagnetic"}, "notes_on_the_results": {"notes": ["At Np the calculation gives a quadrupole coupling eQVzz of −12.32 to +13.14 mm/s, from Vzz = −6.30 to +6.71 and η = 0.14 to 0.41, with Vzz in 10²¹ V/m².", "No quadrupole coupling is given as a value, since the f shell may be partly filled, and this calculation can't be relied on for which of its orbitals are filled.", "No hyperfine field is given, since at Np it usually comes mostly from the 5f electrons' orbital moment, which needs spin–orbit coupling.", "The remaining notes are on the crystal's structure and ground state.", "In its magnetic order, a distortion shifts atoms by up to 0.01 Å, which is averaged out in the structure that is given."]}, "run_times": {"this_property": ["r²SCAN+rVV10 single point with electric field gradients, with its SCF unconverged, 6 runs (16 atoms, 80 k-points, spin-polarised, 800 eV cutoff): 40 min to 4.0 h each on 16 vCPUs (Intel Xeon), summing to 9.9 h.", "r²SCAN+rVV10 single point with electric field gradients, 3 runs (16 atoms, 80 k-points, spin-polarised, 800 eV cutoff): 30 to 87 min each on 32 vCPUs (Intel Xeon), summing to 2.9 h.", "Together these used 250 vCPU-hours."]}}